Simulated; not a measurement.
{"formula": "SrPtAuSb2", "space_group": "P2_1/m", "property": "Mössbauer parameters", "of": {"nucleus": "121Sb"}, "method": {"name": "r²SCAN", "program": "dft", "known_error": "In our tests its isomer shifts missed 16 measured ones by 0.5 mm/s on average, and its quadrupole couplings missed 83 measured ones of various elements, three of them Sb's, by 10% in the median."}, "notes": ["The parameters are for atoms at rest. Velocities are for the γ ray of 37.13 keV. The coupling is eQVzz, for the ground level's tabulated quadrupole moment Q of −543 mb (Stone, IAEA, INDC(NDS)-0833, 2021). A site's number counts its element's sites in the structure's order.", "The isomer shift is against InSb, from the density at the nucleus by a straight line that is fitted to the measured shifts of 16 sites. In our tests that line put InSb itself at +0.47 mm/s, and not at zero. How well it ranks similar crystals hasn't been tested.", "Spin–orbit coupling is left out, which can move the gradients at and beside Pt, Au and Sb. In our tests it moved some heavy elements' by next to nothing, and Bi's in Bi₂Se₃ by over half."], "values": {"sites": {"Sb1": {"isomer_shift_mm_per_s": 0.52, "quadrupole_coupling_mm_per_s": 2.03, "Vzz_1e21_V_per_m2": -4.63, "asymmetry": 0.09, "Vzz_axis": "at 33° to its shortest bond (to Pt)"}, "Sb2": {"isomer_shift_mm_per_s": -0.45, "quadrupole_coupling_mm_per_s": 6.45, "Vzz_1e21_V_per_m2": -14.7, "asymmetry": 0.18, "Vzz_axis": "along c"}}, "mean_isomer_shift_mm_per_s": 0.03}, "structure": {"cell": {"a": 4.811, "b": 4.723, "c": 10.755, "beta": 91.63}, "sites": [["Sr", "2e", 0.2335, 0.25, 0.249], ["Pt", "2e", 0.2551, 0.25, 0.6174], ["Au", "2e", 0.8027, 0.25, 0.0005], ["Sb", "2e", 0.2945, 0.25, 0.8618], ["Sb", "2e", 0.7487, 0.25, 0.5023]], "relaxed_in": "r²SCAN", "starting_structure": "a calculated one from the Open Quantum Materials Database"}, "ground_state": {"method": "r²SCAN", "program": "dft", "energy_above_hull_meV_per_atom": 45, "magnetic_order": "none"}, "notes_on_the_results": {"notes": ["By Löwdin's projections, Sb1's valence shell holds 1.62 s and 3.70 p electrons, of which the p orbital along the axis of Vzz holds 1.24 electrons, and the two across it 1.23 each on average; Sb2's valence shell holds 1.64 s and 3.34 p electrons, of which the p orbital along the axis of Vzz holds 1.24 electrons, and the two across it 1.05 each on average. These counts move charge from anions to cations, so they compare only between sites with like neighbours, and to about 0.03 electron. In our tests an imbalance of under 0.2 electron followed the gradient poorly. In a few test crystals an s electron was worth about −19 mm/s of shift, and a p electron +1."]}, "run_times": {"this_property": ["r²SCAN single point with electric field gradients, 2 runs (10 atoms): 24 s (756 k-points) and 45 s (1,620 k-points) on 16 vCPUs (AMD EPYC).", "r²SCAN single point (10 atoms, 384 k-points): 20 s on 16 vCPUs (AMD EPYC).", "Together these used 24 vCPU-minutes."]}}